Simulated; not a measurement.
{"formula": "AlBr3", "space_group": "P2_1/c", "property": "relaxed structure and ground state", "method": {"name": "B3LYP", "program": "dft", "in_general": "The crystal is relaxed with density functional theory in a plane-wave PAW code, using B3LYP, a hybrid functional that was fitted to molecules, with a fifth of exact exchange, with spin. DFT starts from a learned potential's guess (PET-MAD or PET-OMat) where that lies near the starting structure, and from the starting structure too where the guess goes far. A few collinear magnetic orders are tried wherever a moment survives, and the relaxation keeps the starting symmetry unless such an order lowers it. All this is at 0 K, for perfectly ordered crystals, without zero-point energy, spin–orbit coupling, a Hubbard U or long-range dispersion forces. Here r²SCAN relaxes each crystal first and searches its magnetic orders. B3LYP then relaxes it again on a coarser k-mesh, and its energy is corrected to the usual mesh by the change that r²SCAN shows between the two. In HSE06, where we tested it, that leaves an error of about 2 meV per atom in an insulator, and up to 20 in a metal. Where both functionals give a crystal no moments and a gap of over 0.15 eV, and r²SCAN shows that the coarser mesh displaces its structure, that is corrected in the same way."}, "caution": "Some of these results are doubtful; see the notes after them.", "structure": {"cell": {"a": 10.262, "b": 11.713, "c": 15.91, "beta": 93.41}, "sites": [["Al", "4e", 0.1332, 0.0519, 0.0554], ["Br", "4e", 0.0956, 0.5247, 0.4125], ["Br", "4e", 0.1799, 0.2609, 0.55], ["Br", "4e", 0.2621, 0.5672, 0.6339]], "relaxed_in": "B3LYP", "starting_structure": "a measured one from the Crystallography Open Database", "before_relaxation": {"space_group": "P2_1/c", "cell": {"a": 7.525, "b": 7.095, "c": 10.301, "beta": 96.45}, "sites": [["Al", "4e", 0.1975, 0.0918, 0.0508], ["Br", "4e", 0.0815, 0.5686, 0.3537], ["Br", "4e", 0.2499, 0.1075, 0.5096], ["Br", "4e", 0.4007, 0.5847, 0.6676]]}}, "values": {"volume_Å3_per_atom": 119.31, "density_g_per_cm3": 0.93, "formation_energy_eV_per_atom": -1.382, "band_gap_eV": 6.27, "least_direct_gap_eV": 6.27, "magnetic_order": "none"}, "measured": ["The calculation began from the structure of COD 1557154 (Acta Chemica Scandinavica, 1997, doi:10.3891/acta.chem.scand.51-0442)."], "notes_on_the_results": {"notes": ["Relaxed AlBr₃: space group P2_1/c, 16 atoms in the primitive cell, 119.31 Å³ per atom, 0.93 g/cm³", "Neighbours: Al has 4 Br (2 at 2.25 and 2 at 2.45 Å) [AlBr₄ tetrahedron, angles 93 to 120°]. Br1 has 2 Al at 2.45 Å (87° apart). Br2 has 1 Al at 2.25 Å. Br3 has 1 Al at 2.25 Å. The shortest Al–Al distance is 3.39 Å.", "The strongest bonds, judged by their lengths, form separate Al₂Br₆ groups, and the shortest contact between those is Br–Br at 6.76 Å.", "Formation energy: −1.382 eV per atom, from fcc Al (space group Fm-3m) and solid Br₂ (space group Cmce).", "Magnetism: no moments.", "r²SCAN had relaxed the crystal to 35.51 Å³ per atom.", "Band gap (B3LYP): 6.27 eV, direct, at Γ. On this structure r²SCAN's gap is 5.54 eV, and direct."], "on_the_method": {"caveats": ["Its layers, chains or molecules are all but unbound in this functional, so its volume probably depends on where the relaxation stopped."]}}, "run_times": {"this_calculation": ["r²SCAN single point, 2 runs (16 atoms): 13 s (2 k-points) and 16 s (18 k-points, spin-polarised) on 4 vCPUs (Intel Xeon).", "r²SCAN single point (16 atoms, 24 k-points): 8 s on 16 vCPUs (AMD EPYC).", "r²SCAN relaxation, 2 runs (16 atoms): 6 s (75 k-points, 2 steps) and 8 s (18 k-points, 7 steps) on 16 vCPUs (Intel Xeon).", "B3LYP relaxation, 2 runs (16 atoms): 24 s (2 k-points, 2 steps) and 5.0 min (8 k-points, 20 steps) on 16 vCPUs (Intel Xeon).", "r²SCAN single point with band energies, 2 runs (16 atoms, 6 k-points): 10 s (bands at 11 k-points) and 44 s (bands at 47 k-points) on 16 vCPUs.", "B3LYP single point with band energies (16 atoms, 4 k-points, bands at 1 k-point): 15 s on 32 vCPUs (AMD EPYC).", "Together these used 2.0 vCPU-hours."]}}